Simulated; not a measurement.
{"formula": "YHf2Sn", "space_group": "Cmcm", "property": "relaxed structure and formation energy", "method": {"name": "r²SCAN", "program": "dft", "known_error": "On alloys and other crystals with few anions or none in our tests, it missed measured formation enthalpies by 0.05 eV per atom and volumes by 1.5% on average. Its competing phases and elements may have used any of our builds. Put on one zero, their energies agreed within 0.13 meV per atom in nine of ten, but about one magnetic run in fifty ended in another state."}, "notes": ["A learned potential took the relaxation's first steps, and DFT finished it. No distortion of lower symmetry was looked for, except any that an order of spins or orbitals brings, so the crystal may be unstable against one.", "The values with spin–orbit coupling rest on a further run, with no atom moved and the spins started along c. All the others leave it out.", "The hull is built from a list of measured and predicted phases of these elements, in the same method. Most of those were relaxed by a learned potential and then loosely by DFT, which in a few left the potential's cell as it was.", "In our tests the cohesive energies of 22 transition metals missed by 0.4 eV per atom on average, and a compound carries its elements' errors in proportion.", "The states at the Fermi level are averaged over about 0.1 eV.", "A label such as Hf1 counts that element's sites, in the structure's order.", "The formation energy is relative to hcp Y (ferromagnetic in r²SCAN, unlike the real metal; the moments lower that metal by about 40 meV per Y atom), hcp Hf and grey Sn.", "Our list of phases has no other structure of this formula, so none was compared.", "r²SCAN puts grey tin, the reference for Sn, about 0.1 eV per atom too far below white tin, the metal (against the real difference in Mehl et al., arXiv:2010.07168). So a metal's formation energy can be about 0.1 eV too high for each Sn atom, as our fit to measured intermetallics also finds, with a wide scatter. That changes its energy above the hull only where elemental Sn is a competing phase."], "caution": "Some of these results are doubtful; see the notes after them.", "structure": {"cell": {"a": 4.369, "b": 21.06, "c": 4.383}, "sites": [["Y", "4c", 0, 0.1894, 0.25], ["Hf", "4c", 0, 0.5501, 0.25], ["Hf", "4c", 0, 0.9484, 0.25], ["Sn", "4c", 0, 0.3414, 0.25]], "relaxed_in": "r²SCAN", "before_relaxation": {"source": "a guess, made by putting other elements into another crystal's structure, and relaxing or resizing it with learned potentials", "space_group": "Cmcm", "cell": {"a": 4.391, "b": 20.993, "c": 4.395}, "sites": [["Y", "4c", 0, 0.189, 0.25], ["Hf", "4c", 0, 0.5519, 0.25], ["Hf", "4c", 0, 0.9496, 0.25], ["Sn", "4c", 0, 0.3421, 0.25]]}}, "values": {"formation_energy_eV_per_atom": -0.522, "energy_above_hull_meV_per_atom": 0, "cohesive_energy_eV_per_atom": 5.55, "band_gap_eV": 0.0, "states_at_fermi_level_per_eV_per_atom": 0.54, "unenhanced_sommerfeld_coefficient_mJ_per_K2_per_mol_of_atoms": 1.28, "density_g_per_cm3": 9.3, "volume_Å3_per_atom": 25.21, "magnetic_order": "ferromagnetic", "kind_of_order_is_decided_in_this_method": false, "net_moment_μB_per_formula_unit": 0.14, "formation_energy_with_spin_orbit_eV_per_atom": -0.523, "band_gap_with_spin_orbit_eV": 0.0, "states_at_fermi_level_with_spin_orbit_per_eV_per_atom": 0.53, "dimensions_of_bonding": 3, "is_polar": false, "nearest_neighbours_Å": {"Hf–Hf": 3.04, "Hf–Sn": 3.14, "Y–Sn": 3.16}, "neighbours": {"Y": "5 Sn (4 at 3.16 and 1 at 3.20 Å) and 4 Hf (2 at 3.64 and 2 at 3.66 Å)", "Hf1": "8 Hf (2 at 3.04, 2 at 3.06 and 4 at 3.09 Å), 2 Sn at 3.17 Å and 2 Y at 3.66 Å [cuboctahedron]", "Hf2": "8 Hf (2 at 3.06 and 6 at 3.09 Å), 2 Sn at 3.14 Å and 2 Y at 3.64 Å [cuboctahedron]", "Sn": "4 Hf (2 at 3.14 and 2 at 3.17 Å) and 5 Y (4 at 3.16 and 1 at 3.20 Å)"}, "lowest_mixture_of_other_formulas": [{"formula": "YHfSn", "space_group": "P4/nmm", "share_of_atoms": 0.75, "formation_energy_eV_per_atom": -0.628, "structure_is_from": "OQMD"}, {"formula": "Hf", "share_of_atoms": 0.25}], "energy_above_that_mixture_meV_per_atom": -51}, "notes_on_the_results": {"notes": ["The relaxed crystal is itself among the listed phases, one built by analogy with a form of HoHf₂Sn.", "The magnetic order is undecided, since the lowest states are too close to rank with confidence. DFT often gives a metal weak moments that the real one lacks, so this one's may not be real."]}, "run_times": {"relaxation_and_ground_state": ["The learned potential PET-MAD, first guess at the structure, which DFT may not use (8 atoms): 6 s on 4 vCPUs (AMD EPYC).", "r²SCAN single point, 8 runs (8 atoms): from 16 s (288 k-points, light settings) to 2.0 min (160 k-points, spin-polarised, light settings) on 4 vCPUs (AMD EPYC), summing to 4.7 min.", "r²SCAN single point, 5 runs (spin-polarised): from 22 s (8 atoms, 480 k-points) to 54 s (16 atoms, 144 k-points, light settings) on 16 vCPUs (AMD EPYC), summing to 3.0 min.", "r²SCAN relaxation (8 atoms, 243 k-points, 5 steps): 16 s on 16 vCPUs (AMD EPYC).", "r²SCAN single point with band energies (8 atoms, 480 k-points, bands at 238 k-points, spin-polarised): 31 s on 16 vCPUs (AMD EPYC).", "r²SCAN single point with density of states (8 atoms, 100 k-points, 800-point k-mesh for the density of states, spin-polarised): 19 s on 16 vCPUs (AMD EPYC).", "r²SCAN+SOC single point with density of states (8 atoms, 100 k-points, 800-point k-mesh for the density of states): 48 s on 16 vCPUs (AMD EPYC).", "Together these used 97 vCPU-minutes."]}}